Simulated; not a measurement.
{"formula": "Rb3IO5", "space_group": "Cmcm", "property": "spin–orbit splittings at the band edges", "method": {"name": "r²SCAN with spin–orbit coupling", "program": "dft", "known_error": "In our tests on 11 semiconductors with no atom heavier than tellurium, r²SCAN's split-off energies were typically 5% under the measured ones (in Carrier and Wei, arXiv:cond-mat/0403409), while its gaps are usually too narrow, and its spin splittings have had only one test against measurement (Sakano et al., arXiv:1205.3005)."}, "notes": ["The bands, and so the gap, were made self-consistent with spin–orbit coupling, with no atom moved.", "The crystal has an inversion, which with time reversal keeps every level twofold, so no band's spins are split.", "The remaining notes are on the crystal's structure and ground state.", "The gap in r²SCAN is typically 20 to 30% too narrow, by our tests."], "structure": {"cell": {"a": 9.316, "b": 8.506, "c": 8.829}, "sites": [["Rb", "4c", 0, 0.1969, 0.25], ["Rb", "8e", 0.2679, 0, 0], ["I", "4c", 0, 0.7367, 0.25], ["O", "4c", 0, 0.5214, 0.25], ["O", "8f", 0, 0.164, 0.5661], ["O", "8g", 0.1999, 0.7407, 0.25]], "relaxed_in": "r²SCAN", "starting_structure": "a calculated one from the Materials Project"}, "values": {"r²SCAN_gap_without_the_coupling_eV": 2.71, "r²SCAN_gap_with_the_coupling_eV": 2.71, "valence_top_at": "Γ", "conduction_bottom_at": "Γ", "valence_spin_splitting_meV": 0, "valence_spin_splitting_coefficient_α_eV_Å": 0, "conduction_spin_splitting_meV": 0, "conduction_spin_splitting_coefficient_α_eV_Å": 0}, "ground_state": {"method": "r²SCAN", "program": "dft", "energy_above_hull_meV_per_atom": 0, "magnetic_order": "none"}, "notes_on_the_results": {"notes": ["Without the coupling, neither edge is a threefold level that lies clear of the other bands, so no split-off energy is given.", "The remaining notes are on the crystal's structure and ground state.", "The crystal's relaxation began in space group Pnna with 36 atoms in the primitive cell, and ended within 0.03 Å of the higher symmetry of space group Cmcm."]}, "run_times": {"this_property": ["r²SCAN+SOC single point with band energies (18 atoms, 32 k-points, with a search for the band edges over many further k-points): 14 s on 16 vCPUs (AMD EPYC)."]}}